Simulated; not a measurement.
{"reaction": "HfEtCl3 → HfHCl3 + C2H4", "what": "β-Hydride elimination from Et in trichloro(ethyl)hafnium, in the gas", "ligands": {"Et": "ethyl"}, "about": "Each species is calculated as one uncharged molecule in vacuum, in its lowest form found, whatever its form in a real solid, liquid or vapour. Molecules are chosen to fill series, and some have never been made.", "series": ["β-Hydride elimination from Et in MEtCl3, in the gas", "β-Hydride elimination from X in HfCl3X, in the gas", "β-Hydride elimination from Et in HfEtZ3, in the gas"], "method": {"program": "Our DFT code, in Gaussian basis sets, with all electrons and scalar relativity (X2C).", "structures": "Shapes, conformers and spins were searched with the learned potential OrbMol-v2. The lowest few of each spin were then relaxed in PBE0-D3(BJ), which also gave the harmonic vibrations. That used x2c-TZVPPall on C and H, and the energies' basis on other atoms.", "energies": "Single points on those structures, each with a search for lower electronic states, in x2c-TZVPPall (quadruple zeta from K on) with added diffuse functions, and with no counterpoise correction. Open shells are unrestricted, and so is a singlet where that lowers it. Each species has the spin that is lowest in ωB97M-V, which is the main method. ωB97M(2) is a double hybrid.", "CCSD(T)": "On restricted Hartree–Fock orbitals, in x2c-TZVPPall, plus MP2's change on going to x2c-QZVPPall with added diffuse functions. Hf to Hg instead have cc-pwCVTZ-PP and cc-pwCVQZ-PP, with core potentials. The valence is correlated, with any shells just under it, and the rest is frozen. It isn't extrapolated to a complete basis.", "ωB97M-V in PySCF": "A repeat in a second code, PySCF, on the same structures, in def2-TZVPPD, which has core potentials beyond Kr and otherwise no relativity.", "thermal_terms": "An ideal gas at 1 bar, of rigid rotors with PBE0-D3(BJ)'s unscaled harmonic vibrations. The entropy of modes under about 100 cm⁻¹ is damped by Grimme's formula. Only one conformer counts, so entropies and free energies of floppy molecules are rough. All the methods share these terms, and the spin–orbit shift.", "charges_and_bond_orders": "Intrinsic charges and spin populations come from our DFT code's own form of intrinsic atomic orbitals, and bond orders are Wiberg–Mayer indices in similar orbitals.", "spin_orbit_coupling": "Its shift is that of self-consistent two-component PBE0, in a triple-zeta basis with spin–orbit core potentials on heavy atoms. A light degenerate radical has its first-order lowering instead, and a free F, Cl or Br atom has its hydride's shift plus that lowering (an atom's from our DFT code's built-in PBE atom)."}, "check_against_measurements": "This kind of step is unchecked, as the check had no such case. On 16 measured enthalpies of reductive elimination (of H2, CH4, SiH4 or a halogen, mostly from groups 13 and 14), ωB97M-V is off by a mean of 11 kJ/mol (3.7%), and passes the marks that were set beforehand.", "check_of_the_search": "Of 139 random reactions that were searched again, with 2.5 times the effort and other random starts, 0 of 263 species and 2 of 32 saddles came out over 4 kJ/mol lower. The largest fall in a barrier was 41 kJ/mol (13%). The reaction enthalpies moved by a mean of 0.1 kJ/mol (0.04%). That leaves out 1 whose repeat hadn't ended.", "products_less_reactants": {"enthalpy_at_298_K_kJ_per_mol": {"ωB97M-V": 135.9, "PBE0-D3(BJ)": 152.8, "r²SCAN-D4": 148.0, "ωB97M(2)": 141.1, "CCSD(T)": 134.2, "ωB97M-V in PySCF": 136.1}, "agreement": "The 6 values agree on its sign. They span 19 kJ/mol, or 14% of ωB97M-V's.", "its_parts_kJ_per_mol": {"ωB97M-V electronic energy": 151.1, "spin–orbit shift": 0.0, "PBE0-D3(BJ) zero-point energy": -15.8, "heating to 298 K": 0.6}, "PBE0-D3(BJ)_entropy_at_298_K_J_per_mol_K": 140, "ωB97M-V_Gibbs_energy_at_1_bar_kJ_per_mol": {"298 K": 94, "500 K": 64, "700 K": 34}, "D3(BJ)_dispersion's_part_of_PBE0's_value_kJ_per_mol": 11.1}, "barrier": {"path": "One step, in the reactant's spin, in which a hydrogen moves from the ligand's β carbon to the centre, through a four-membered ring. No other mechanism was searched, and one may be faster.", "search": "It's the lowest found in 16 tries with the learned potential OrbMol-v2, refined in PBE0-D3(BJ). It was followed downhill to both sides in PBE0-D3(BJ) too.", "check_against_measurements": "This reaction counts as unchecked, as the check had too few cases like it. A check on 9 measured activation energies (of β-hydride elimination from alkyls of B, Al and Ga, and of the decay of SiH4, Si2H6 and GeH4) missed its marks, as only 5 gave a saddle in PBE0. With ωB97M-V added for such saddles, 9 of the same cases give one, and ωB97M-V is off by a mean of 10 kJ/mol (6.3%), and most on Si2H6, whose saddle lies under its products. Its changes between like molecules are 83% off, and too few are clear for a verdict.", "notes": ["In enthalpy the saddle lies below the separate products, so parting those takes more than this barrier."], "from_the_separate_reactants_to_the_saddle_without_tunnelling": {"enthalpy_at_298_K_kJ_per_mol": {"ωB97M-V": 128.0, "PBE0-D3(BJ)": 131.9, "r²SCAN-D4": 127.9, "ωB97M(2)": 130.0, "CCSD(T)": 129.8, "ωB97M-V in PySCF": 128.1}, "agreement": "The 6 values agree on its sign. They span 4 kJ/mol, or 3% of ωB97M-V's.", "its_parts_kJ_per_mol": {"ωB97M-V electronic energy": 138.9, "spin–orbit shift": 0.2, "PBE0-D3(BJ) zero-point energy": -8.6, "heating to 298 K": -2.5}, "PBE0-D3(BJ)_entropy_at_298_K_J_per_mol_K": -19, "ωB97M-V_Gibbs_energy_at_1_bar_kJ_per_mol": {"298 K": 134, "500 K": 137, "700 K": 140}, "D3(BJ)_dispersion's_part_of_PBE0's_value_kJ_per_mol": -1.4}, "saddle_in_PBE0-D3(BJ)": {"imaginary_wavenumber_cm⁻¹": 171, "breaking": [{"bond": "C–H", "length_Å": 1.856, "order": 0.21}, {"bond": "Hf–C", "length_Å": 2.519, "order": 0.33}], "forming": [{"bond": "Hf–H", "length_Å": 1.841, "order": 0.62}], "moving_hydrogen's_intrinsic_charge_e": -0.2, "centre's_intrinsic_charge_e": 1.19, "atoms_Å": "Hf 0.000 0.000 0.000; C -1.612 -1.754 1.195; C -1.446 -2.059 -0.123; H -1.040 -2.253 1.967; H -0.672 -0.236 1.698; H -2.485 -1.217 1.545; H -2.170 -1.735 -0.860; H -0.706 -2.786 -0.433; Cl 1.789 -1.337 -0.672; Cl -1.383 0.938 -1.628; Cl 1.046 1.856 0.935"}}, "rates": {"method": "Transition-state theory for this one path, with no tunnelling or recrossing. It's capped where the step or its reverse would outrun the collisions of hard spheres 5 Å across. It's the forward rate alone, in the high-pressure limit, so a small molecule at a reactor's pressure can be far slower, and a surface far faster. The rates aren't checked against measurements, and an error of 10 kJ/mol changes one 8-fold at 300 °C. The methods share their entropies, whose error can be tenfold too, and isn't in the spread.", "200 °C": {"log10_of_the_rate_per_s": {"ωB97M-V": -2.1, "PBE0-D3(BJ)": -2.5, "r²SCAN-D4": -2.1, "ωB97M(2)": -2.3, "CCSD(T)": -2.3}, "spread_across_methods_in_powers_of_ten": 0.4, "in_ωB97M-V": {"set_by": "the saddle", "ΔH_kJ_per_mol": 127, "log10_of_the_prefactor_of_exp(−ΔH/RT)_per_s": 12.0}}, "300 °C": {"log10_of_the_rate_per_s": {"ωB97M-V": 0.5, "PBE0-D3(BJ)": 0.2, "r²SCAN-D4": 0.5, "ωB97M(2)": 0.3, "CCSD(T)": 0.3}, "spread_across_methods_in_powers_of_ten": 0.4, "in_ωB97M-V": {"set_by": "the saddle", "ΔH_kJ_per_mol": 127, "log10_of_the_prefactor_of_exp(−ΔH/RT)_per_s": 12.1}}, "400 °C": {"log10_of_the_rate_per_s": {"ωB97M-V": 2.3, "PBE0-D3(BJ)": 2.0, "r²SCAN-D4": 2.3, "ωB97M(2)": 2.2, "CCSD(T)": 2.2}, "spread_across_methods_in_powers_of_ten": 0.3, "in_ωB97M-V": {"set_by": "the saddle", "ΔH_kJ_per_mol": 127, "log10_of_the_prefactor_of_exp(−ΔH/RT)_per_s": 12.2}}}, "species": [{"species": "HfEtCl3", "name": "trichloro(ethyl)hafnium", "formula": "C2H5Cl3Hf", "spin": "singlet", "starts_relaxed": {"by the learned potential": 16, "by DFT, until clearly higher": 1}, "in_PBE0-D3(BJ)": {"bonds_to_the_centre": [{"ligand": "Et", "count": 1, "distances_Å": {"Hf–C": 2.162}, "bond_order": 0.92, "relaxed_force_constant_N_per_m": 215, "ligand's_intrinsic_charge_e": -0.29}, {"ligand": "Cl", "count": 3, "distances_Å": {"Hf–Cl": 2.315}, "bond_order": 1.06, "relaxed_force_constant_N_per_m": 247, "ligand's_intrinsic_charge_e": -0.33}], "angles_degrees": {"C–Hf–Cl": [104, 105], "Cl–Hf–Cl": [114]}, "centre's_charge_e": {"intrinsic": 1.29, "Bader": 2.36}, "dipole_moment_D": 1.42, "highest_filled_level_eV": -7.93, "orbital_gap_eV": 6.26, "zero_point_energy_kJ_per_mol": 175.7, "entropy_at_298_K_J_per_mol_K": 429, "strongest_harmonic_infrared_bands_[cm⁻¹,km/mol]": [[388, 157], [485, 40], [500, 20], [3037, 31], [3116, 18]], "atoms_Å": "Hf 0.000 0.000 0.000; C -1.830 -1.440 2.082; C -0.912 -1.743 0.897; H -2.255 -2.354 2.506; H -1.295 -0.930 2.886; H -2.666 -0.801 1.790; H -1.457 -2.274 0.104; H -0.094 -2.413 1.197; Cl 1.283 -0.821 -1.743; Cl -1.788 1.295 -0.698; Cl 1.243 0.963 1.702"}}, {"species": "HfHCl3", "name": "trichlorohydridohafnium", "formula": "HCl3Hf", "spin": "singlet", "starts_relaxed": {"by the learned potential": 16, "by DFT, until clearly higher": 3}, "in_PBE0-D3(BJ)": {"bonds_to_the_centre": [{"ligand": "H", "count": 1, "distances_Å": {"Hf–H": 1.811}, "bond_order": 0.86, "relaxed_force_constant_N_per_m": 187, "ligand's_intrinsic_charge_e": -0.29}, {"ligand": "Cl", "count": 3, "distances_Å": {"Hf–Cl": 2.302}, "bond_order": 1.09, "relaxed_force_constant_N_per_m": 259, "ligand's_intrinsic_charge_e": -0.31}], "angles_degrees": {"Cl–Hf–Cl": [113], "Cl–Hf–H": [105]}, "centre's_charge_e": {"intrinsic": 1.22, "Bader": 2.36}, "dipole_moment_D": 0.23, "highest_filled_level_eV": -9.23, "orbital_gap_eV": 7.09, "zero_point_energy_kJ_per_mol": 25.6, "entropy_at_298_K_J_per_mol_K": 350, "strongest_harmonic_infrared_bands_[cm⁻¹,km/mol]": [[384, 103], [529, 183], [1800, 208]], "atoms_Å": "Hf 0.000 0.000 0.000; H 1.319 -0.988 -0.750; Cl 0.841 2.140 0.123; Cl -0.373 -0.956 2.061; Cl -1.790 -0.197 -1.434"}}, {"species": "C2H4", "name": "ethylene", "formula": "C2H4", "smiles": "C=C", "spin": "singlet"}], "run_times": ["search over shapes, conformers and spins, with the learned potential OrbMol-v2, 3 runs (5 to 11 atoms): 14 to 26 s each on 4 vCPUs (AMD EPYC).", "PBE0-D3(BJ) relaxations and vibrations, in our DFT code (11 atoms): 161 s on 8 vCPUs (AMD EPYC).", "single points in four functionals, with PBE0's charges and bond orders, in our DFT code, 2 runs (11 atoms): 124 to 142 s each on 8 vCPUs (AMD EPYC).", "PBE0-D3(BJ) relaxations and vibrations, in our DFT code, 2 runs (5 to 6 atoms): 10 to 387 s each on 4 vCPUs (AMD EPYC).", "single points in four functionals, with PBE0's charges and bond orders, in our DFT code, 2 runs (5 to 6 atoms): 17 to 98 s each on 4 vCPUs (AMD EPYC).", "PBE0 single points without and with spin–orbit coupling, in our DFT code, 4 runs (5 to 11 atoms): 3 to 22 s each on 4 vCPUs (AMD EPYC).", "CCSD(T) in a triple-zeta basis, and MP2 in a quadruple-zeta one, in our DFT code, 3 runs (5 to 11 atoms): 28 to 119 s each on 16 vCPUs (AMD EPYC).", "CCSD(T) in a triple-zeta basis, and MP2 in a quadruple-zeta one, in our DFT code (6 atoms): 5 s on 4 vCPUs (AMD EPYC).", "search for the saddle point, with the learned potential OrbMol-v2 (11 atoms): 114 s on 4 vCPUs (AMD EPYC).", "PBE0-D3(BJ) saddle search and vibrations, in our DFT code (11 atoms): 583 s on 8 vCPUs (AMD EPYC)."]}